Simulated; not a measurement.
{"subject": "Diffusion of the O vacancy, at charge 0, along the (101) twin boundary of ZrO2 (monoclinic)", "series": ["Vacancies, alone or with a guest, diffusing along the (101) twin boundary of ZrO2 (monoclinic), in which the moving element or its charge changes", "Diffusion of the O vacancy, at charge 0, along grain boundaries of ZrO2 (monoclinic), in which the boundary changes"], "method": "Plane-wave PAW r²SCAN, at a cutoff of 540 eV, with no spin–orbit coupling, zero-point energy, tunnelling or entropy. The periodic cell has 240 sites and one defect, 9.6 Å from its images. Its size is fixed, as are the atoms at its second boundary, 17.0 Å away. The perfect crystal's cell has 240 sites, and meshes that are about as dense. A learned potential proposed the defect's forms and the hops between them, some of several atoms at once, within about 4.5 Å of the boundary. An optimiser of ours then relaxed on r²SCAN's forces the forms that might be lowest, and the forms and saddles of the lowest routes, aiming at 0.03 eV/Å, on 2 k-points and with a Gaussian smearing of 0.01 eV. Those runs had no spin. For some lesser hop it found only a path that stays under the route's top, and no saddle. Hops in which atoms pass from site to site in a ring round the cell were left out. Each relaxed hop was traced from end to end, in steps that move no atom by more than about 0.7 Å, so a short one may have no points but its ends and its top. No frequencies were calculated. Each energy is a single point on 2 k-points, with a search for lower electronic states, extrapolated from a smearing of 0.01 eV. In the hybrids that search is the program's lighter one. The other methods are such single points on r²SCAN's deciding structures, on 2 k-points, scaled to their own volume of ZrO2: HSE06 (510 eV, lengths × 0.9964), DD-PBE0 (510 eV, lengths × 0.998) and PBEsol (510 eV, lengths × 0.9955). Lengths, charges and moments are r²SCAN's. DD-PBE0 is a dielectric-dependent hybrid, whose share of exact exchange, 0.206, is one over r²SCAN's electronic permittivity of the host. Levels are means over the k-points, counted from the perfect crystal's valence edge. One with little share near the defect is the host's. A route is a chain of hops that carries the defect on without end, at least partly along the named direction, and its migration barrier is its highest point over that defect's lowest form. Of the host's atoms only O was sent from site to site, so forms and routes with antisites weren't sought, though any that turned up count. They could raise or lower the barrier. The clean boundary has the crystal's composition, and a strongly bound defect may mean that a real one doesn't. Each migration barrier counts from the lowest state in its own cell, so where the boundary binds the mover it can have a higher one than the crystal and still carry more.", "known_errors": "In random cases with a gap, a second search, twice as hard and on another potential, changed the easiest direction's value by 0.14 eV on average (10% of the mean value), and by over 0.1 eV in 2 of 12, and the other direction's by 0.05 eV on average (3% of the mean value), and by over 0.1 eV in 1 of 10. In tests, mostly of metals' grain boundaries, a new search in a cell of about twice the area changed the easiest direction's value by 0.15 eV on average (8% of the mean value), and by over 0.1 eV in 7 of 12, and the other direction's by 0.13 eV on average (6% of the mean value), and by over 0.1 eV in 3 of 11. One ordered boundary or interface at 0 K isn't a real one, which is more disordered and has many routes.", "lab_check": "This sort missed its lab check, of migration barriers in oxides. The mean error of r²SCAN was 2.69 eV for 6 measured activation energies, none in HfO₂ (75% of their size, with all of ours too low). Differences between movers in one oxide were off by 2.33 eV, or 166% of their measured size. A measured one can include the cost of forming the defect, which a migration barrier doesn't.", "clean_boundary": {"method": "r²SCAN", "crystal": "monoclinic", "disorientation_deg": 180.0, "energy_J_m2": 0.55, "excess_volume_A": 0.1, "roomiest_hole_radius_A": 2.11, "roomiest_hole_radius_in_the_bulk_A": 2.04, "repeat_in_coincidence_cells": 1, "found_by": "A search of 7,972 trials on interatomic potentials, ranked by the learned PET-MAD, varied the grains' slide, the boundary's number of atoms and its repeat, at the crystal's composition. r²SCAN relaxed the lowest candidates, and this is the lowest of those that ended soundly, or the simplest that ties with it. Another form lies within 3% of its energy."}, "gap_of_the_perfect_crystal_eV": {"r²SCAN": 4.15, "HSE06": 5.25, "DD-PBE0": 5.58, "PBEsol": 3.64}, "doubts": ["Some of these results are doubtful; see the notes after them."], "in_the_perfect_crystal": [{"defect": "the O vacancy", "searched": {"PET-MAD": {"starts": 10, "forms": 2, "paths": 21}, "r²SCAN": {"forms": 2, "paths": 1, "further_tops_looked_at": 2}}, "forms": [{"form": "A", "emptiest_O_site_before_it_was_emptied": {"neighbours_A": {"Zr": [2.15, 2.17, 2.26, 2.27]}, "next_atom_beyond_those_A": 2.55, "Voronoi_volume_A3": 12.5}, "nearest_atom_to_that_site_now_A": 2.16, "levels": {"r²SCAN": {"highest_filled": {"eV": 2.51, "share_near_the_defect": 0.87}, "lowest_empty": {"eV": 4.13, "share_near_the_defect": 0.14}}, "HSE06": {"highest_filled": {"eV": 2.94, "share_near_the_defect": 0.88}, "lowest_empty": {"eV": 5.22, "share_near_the_defect": 0.15}}}, "over_the_lowest_form_eV": {"r²SCAN": 0.0}}, {"form": "B", "emptiest_O_site_before_it_was_emptied": {"neighbours_A": {"Zr": [2.05, 2.07, 2.16]}, "next_atom_beyond_those_A": 2.55, "Voronoi_volume_A3": 13.5}, "nearest_atom_to_that_site_now_A": 2.0, "levels": {"r²SCAN": {"highest_filled": {"eV": 3.08, "share_near_the_defect": 0.86}, "lowest_empty": {"eV": 4.29, "share_near_the_defect": 0.03}}}, "over_the_lowest_form_eV": {"r²SCAN": 0.06}}], "main_hops": [{"hop": 1, "between_forms": ["B", "B"], "atoms_that_move_A": [["O", 2.68]], "O_at_the_top": {"neighbours_A": {"Zr": [1.98, 2.25, 2.37]}, "next_atom_beyond_those_A": 2.67, "Voronoi_volume_A3": 14.6, "Bader_charge_e": -1.45, "moment_muB": -0.01}, "levels": {"r²SCAN": {"highest_filled": {"eV": 3.29, "share_near_the_defect": 0.85}, "lowest_empty": {"eV": 4.19, "share_near_the_defect": 0.51}}, "HSE06": {"highest_filled": {"eV": 3.89, "share_near_the_defect": 0.86}, "lowest_empty": {"eV": 5.27, "share_near_the_defect": 0.62}}}, "top_over_its_two_ends_eV": {"r²SCAN": [1.5, 1.5]}, "top_over_the_lowest_form_eV": {"r²SCAN": 1.56}}], "lowest_route_in_any_direction": {"hops_in_a_repeat": 2, "repeat_A": 5.33, "highest_hop": 1, "migration_barrier_eV": {"r²SCAN": 1.56, "HSE06": 1.73, "DD-PBE0": 1.71, "PBEsol": 1.42}}}], "at_the_boundary": [{"defect": "the O vacancy", "searched": {"PET-MAD": {"starts": 42, "forms": 27, "paths": 1002}, "r²SCAN": {"forms": 22, "paths": 19, "further_tops_looked_at": 58}}, "forms": [{"form": "A", "emptiest_O_site_before_it_was_emptied": {"height_A": 1.52, "neighbours_A": {"Zr": [2.03, 2.09, 2.11]}, "next_atom_beyond_those_A": 2.52, "Voronoi_volume_A3": 12.7}, "nearest_atom_to_that_site_now_A": 1.77, "levels": {"r²SCAN": {"highest_filled": {"eV": 3.0, "share_near_the_defect": 0.87}, "lowest_empty": {"eV": 4.35, "share_near_the_defect": 0.12}}, "HSE06": {"highest_filled": {"eV": 3.45, "share_near_the_defect": 0.88}, "lowest_empty": {"eV": 5.48, "share_near_the_defect": 0.13}}}, "over_the_lowest_form_eV": {"r²SCAN": 0.0}}, {"form": "B", "emptiest_O_site_before_it_was_emptied": {"height_A": 4.85, "neighbours_A": {"Zr": [2.05, 2.07, 2.16]}, "next_atom_beyond_those_A": 2.56, "Voronoi_volume_A3": 13.4}, "nearest_atom_to_that_site_now_A": 1.68, "host_atoms_well_off_their_sites": 3, "levels": {"r²SCAN": {"highest_filled": {"eV": 3.0, "share_near_the_defect": 0.86}, "lowest_empty": {"eV": 4.34, "share_near_the_defect": 0.08}}}, "over_the_lowest_form_eV": {"r²SCAN": 0.09}}, {"form": "C", "emptiest_O_site_before_it_was_emptied": {"height_A": 1.52, "neighbours_A": {"Zr": [2.03, 2.09, 2.11]}, "next_atom_beyond_those_A": 2.52, "Voronoi_volume_A3": 12.7}, "nearest_atom_to_that_site_now_A": 1.77, "levels": {"r²SCAN": {"highest_filled": {"eV": 3.01, "share_near_the_defect": 0.86}, "lowest_empty": {"eV": 4.32, "share_near_the_defect": 0.15}}}, "over_the_lowest_form_eV": {"r²SCAN": 0.14}}, {"form": "D", "emptiest_O_site_before_it_was_emptied": {"height_A": 1.52, "neighbours_A": {"Zr": [2.03, 2.09, 2.11]}, "next_atom_beyond_those_A": 2.52, "Voronoi_volume_A3": 12.7}, "nearest_atom_to_that_site_now_A": 1.78, "levels": {"r²SCAN": {"highest_filled": {"eV": 3.02, "share_near_the_defect": 0.86}, "lowest_empty": {"eV": 4.32, "share_near_the_defect": 0.11}}}, "over_the_lowest_form_eV": {"r²SCAN": 0.16}}, {"form": "E", "emptiest_O_site_before_it_was_emptied": {"height_A": 4.85, "neighbours_A": {"Zr": [2.05, 2.07, 2.16]}, "next_atom_beyond_those_A": 2.56, "Voronoi_volume_A3": 13.4}, "nearest_atom_to_that_site_now_A": 1.68, "host_atoms_well_off_their_sites": 1, "levels": {"r²SCAN": {"highest_filled": {"eV": 3.01, "share_near_the_defect": 0.86}, "lowest_empty": {"eV": 4.32, "share_near_the_defect": 0.09}}}, "over_the_lowest_form_eV": {"r²SCAN": 0.21}}, {"form": "F", "emptiest_O_site_before_it_was_emptied": {"height_A": 0.19, "neighbours_A": {"Zr": [2.2, 2.26, 2.3, 2.32], "O": [2.54, 2.59, 2.6, 2.64]}, "next_atom_beyond_those_A": 2.79, "Voronoi_volume_A3": 13.0}, "nearest_atom_to_that_site_now_A": 2.25, "levels": {"r²SCAN": {"highest_filled": {"eV": 2.93, "share_near_the_defect": 0.86}, "lowest_empty": {"eV": 4.35, "share_near_the_defect": 0.21}}}, "over_the_lowest_form_eV": {"r²SCAN": 0.63}}, {"form": "G", "emptiest_O_site_before_it_was_emptied": {"height_A": 3.71, "neighbours_A": {"Zr": [2.06, 2.07, 2.19]}, "next_atom_beyond_those_A": 2.49, "Voronoi_volume_A3": 13.7}, "nearest_atom_to_that_site_now_A": 2.12, "levels": {"r²SCAN": {"highest_filled": {"eV": 2.94, "share_near_the_defect": 0.85}, "lowest_empty": {"eV": 4.34, "share_near_the_defect": 0.16}}}, "over_the_lowest_form_eV": {"r²SCAN": 0.67}}, {"form": "H", "emptiest_O_site_before_it_was_emptied": {"height_A": 3.19, "neighbours_A": {"Zr": [2.17, 2.17, 2.26, 2.27]}, "next_atom_beyond_those_A": 2.55, "Voronoi_volume_A3": 12.4}, "nearest_atom_to_that_site_now_A": 2.17, "levels": {"r²SCAN": {"highest_filled": {"eV": 2.93, "share_near_the_defect": 0.86}, "lowest_empty": {"eV": 4.34, "share_near_the_defect": 0.12}}}, "over_the_lowest_form_eV": {"r²SCAN": 0.69}}, {"form": "I", "emptiest_O_site_before_it_was_emptied": {"height_A": 0.31, "neighbours_A": {"Zr": [2.07, 2.07, 2.16]}, "next_atom_beyond_those_A": 2.57, "Voronoi_volume_A3": 13.2}, "nearest_atom_to_that_site_now_A": 2.02, "levels": {"r²SCAN": {"highest_filled": {"eV": 3.06, "share_near_the_defect": 0.86}, "lowest_empty": {"eV": 4.35, "share_near_the_defect": 0.23}}}, "over_the_lowest_form_eV": {"r²SCAN": 0.79}}, {"form": "J", "emptiest_O_site_before_it_was_emptied": {"height_A": 3.71, "neighbours_A": {"Zr": [2.06, 2.07, 2.19]}, "next_atom_beyond_those_A": 2.49, "Voronoi_volume_A3": 13.7}, "nearest_atom_to_that_site_now_A": 2.05, "levels": {"r²SCAN": {"highest_filled": {"eV": 3.22, "share_near_the_defect": 0.85}, "lowest_empty": {"eV": 4.33, "share_near_the_defect": 0.22}}}, "over_the_lowest_form_eV": {"r²SCAN": 1.05}}, {"form": "K", "emptiest_O_site_before_it_was_emptied": {"height_A": 0.31, "neighbours_A": {"Zr": [2.07, 2.07, 2.16]}, "next_atom_beyond_those_A": 2.57, "Voronoi_volume_A3": 13.2}, "nearest_atom_to_that_site_now_A": 2.06, "levels": {"r²SCAN": {"highest_filled": {"eV": 3.21, "share_near_the_defect": 0.82}, "lowest_empty": {"eV": 4.31, "share_near_the_defect": 0.3}}}, "over_the_lowest_form_eV": {"r²SCAN": 1.07}}], "main_hops": [{"hop": 1, "between_forms": ["A", "C"], "atoms_that_move_A": [["Zr", 0.57]], "Zr_at_the_top": {"height_A": 0.12, "neighbours_A": {"O": [2.03, 2.05, 2.07, 2.11, 2.36, 2.39, 2.44]}, "next_atom_beyond_those_A": 3.18, "Voronoi_volume_A3": 10.0, "Bader_charge_e": 2.69}, "levels": {"r²SCAN": {"highest_filled": {"eV": 3.01, "share_near_the_defect": 0.87}, "lowest_empty": {"eV": 4.32, "share_near_the_defect": 0.2}}}, "top": "Its higher end, as no barrier was found between the two.", "top_over_its_two_ends_eV": {"r²SCAN": [0.14, 0.0]}, "top_over_the_lowest_form_eV": {"r²SCAN": 0.14}}, {"hop": 2, "between_forms": ["K", "I"], "atoms_that_move_A": [["Zr", 0.64]], "Zr_at_the_top": {"height_A": 0.04, "neighbours_A": {"O": [2.02, 2.13, 2.15, 2.18, 2.26, 2.57]}, "next_atom_beyond_those_A": 2.97, "Voronoi_volume_A3": 12.5, "Bader_charge_e": 2.33}, "levels": {"r²SCAN": {"highest_filled": {"eV": 3.13, "share_near_the_defect": 0.86}, "lowest_empty": {"eV": 4.31, "share_near_the_defect": 0.33}}}, "top_over_its_two_ends_eV": {"r²SCAN": [0.04, 0.32]}, "top_over_the_lowest_form_eV": {"r²SCAN": 1.11}}, {"hop": 3, "between_forms": ["C", "I"], "atoms_that_move_A": [["O", 2.13]], "O_at_the_top": {"height_A": 0.12, "neighbours_A": {"Zr": [2.06, 2.18, 2.32, 2.41], "O": [2.56]}, "next_atom_beyond_those_A": 2.73, "Voronoi_volume_A3": 14.2, "Bader_charge_e": -1.44, "moment_muB": -0.0}, "levels": {"r²SCAN": {"highest_filled": {"eV": 3.71, "share_near_the_defect": 0.79}, "lowest_empty": {"eV": 4.11, "share_near_the_defect": 0.55}}, "HSE06": {"highest_filled": {"eV": 4.39, "share_near_the_defect": 0.83}, "lowest_empty": {"eV": 5.19, "share_near_the_defect": 0.54}}}, "top_over_its_two_ends_eV": {"r²SCAN": [1.3, 0.65]}, "top_over_the_lowest_form_eV": {"r²SCAN": 1.44}}, {"hop": 4, "between_forms": ["J", "E"], "atoms_that_move_A": [["O", 2.79], ["O", 0.82]], "O_at_the_top": {"height_A": 4.26, "neighbours_A": {"Zr": [1.95]}, "next_atom_beyond_those_A": 2.4, "Voronoi_volume_A3": 15.2, "Bader_charge_e": -1.4, "moment_muB": -0.01}, "levels": {"r²SCAN": {"highest_filled": {"eV": 3.85, "share_near_the_defect": 0.82}, "lowest_empty": {"eV": 4.29, "share_near_the_defect": 0.05}}, "HSE06": {"highest_filled": {"eV": 4.54, "share_near_the_defect": 0.86}, "lowest_empty": {"eV": 5.41, "share_near_the_defect": 0.13}}}, "top": "A saddle that converged only to 0.04 eV/Å.", "top_over_its_two_ends_eV": {"r²SCAN": [1.53, 2.37]}, "top_over_the_lowest_form_eV": {"r²SCAN": 2.58}}], "lowest_route_along_[010]": {"hops_in_a_repeat": 3, "repeat_A": {"[010]": 5.22, "[-101]": 0.0}, "highest_hop": 4, "migration_barrier_eV": {"r²SCAN": 2.58, "HSE06": 2.81, "DD-PBE0": 2.76, "PBEsol": 2.32}}, "lowest_route_along_[-101]": {"hops_in_a_repeat": 8, "repeat_A": {"[010]": 0.0, "[-101]": 8.0}, "highest_hop": 3, "migration_barrier_eV": {"r²SCAN": 1.44, "HSE06": 1.64, "DD-PBE0": 1.61, "PBEsol": 1.22}}}], "result": {"in the perfect crystal": {"migration_barrier_eV": {"r²SCAN": 1.56, "HSE06": 1.73, "DD-PBE0": 1.71, "PBEsol": 1.42}}, "along [010]": {"migration_barrier_eV": {"r²SCAN": 2.58, "HSE06": 2.81, "DD-PBE0": 2.76, "PBEsol": 2.32}}, "along [-101]": {"migration_barrier_eV": {"r²SCAN": 1.44, "HSE06": 1.64, "DD-PBE0": 1.61, "PBEsol": 1.22}}, "segregation_energy_eV_negative_if_bound": {"r²SCAN": -0.88, "HSE06": -0.9, "DD-PBE0": -0.88, "PBEsol": -0.82}, "easiest_top_over_the_lowest_state_in_the_perfect_crystal_eV": {"r²SCAN": 0.55, "HSE06": 0.74, "DD-PBE0": 0.73, "PBEsol": 0.4}, "easiest_direction_less_the_perfect_crystal_eV": {"r²SCAN": -0.12, "HSE06": -0.09, "DD-PBE0": -0.1, "PBEsol": -0.2}, "agreement": "The methods agree on the sign. In r²SCAN, HSE06, DD-PBE0 and PBEsol the migration barrier is lower along the boundary. They span 0.11 eV, or 55% of the largest.", "with_the_segregation_energy_counted": {"about": "That difference plus the segregation energy is the change in the activation energy of the flux that this defect carries, while it's dilute and in equilibrium with the perfect crystal. A strongly bound one soon fills its sites, and then gains less. Another defect may carry more.", "easiest_direction_less_the_perfect_crystal_eV": {"r²SCAN": -1.0, "HSE06": -0.99, "DD-PBE0": -0.98, "PBEsol": -1.02}, "agreement": "The methods agree on the sign. In r²SCAN, HSE06, DD-PBE0 and PBEsol that flux has a lower activation energy along the boundary. They span 0.04 eV, or 4% of the largest."}, "log10_rates": {"about": "The common logarithm of (kT/h) exp(−E/kT), per second, with that migration barrier as E. The prefactor is assumed, and entropies and correlation are left out, so it may be off by a few powers of ten. It's for a defect that is already there.", "at_400_C": {"easiest direction": {"r²SCAN": 2.4, "HSE06": 0.9, "DD-PBE0": 1.1, "PBEsol": 4.0, "spread": 3.1}, "perfect crystal": {"r²SCAN": 1.5, "HSE06": 0.2, "DD-PBE0": 0.3, "PBEsol": 2.5, "spread": 2.3}}, "at_1000_C": {"easiest direction": {"r²SCAN": 7.7, "HSE06": 6.9, "DD-PBE0": 7.1, "PBEsol": 8.6, "spread": 1.7}, "perfect crystal": {"r²SCAN": 7.2, "HSE06": 6.6, "DD-PBE0": 6.7, "PBEsol": 7.8, "spread": 1.2}}}}, "structures": {"of": "the O vacancy, at the boundary, relaxed in r²SCAN", "cell_A": [[5.2251, 7.9967, 0.0], [-5.2251, 7.9967, 0.0], [0.0, 0.0, 34.0947]], "boundary_at_z_A": 17.05, "symbols": "Zr Zr Zr Zr Zr Zr Zr Zr Zr Zr Zr Zr O O O O O O O O O O O O O O O O O O O O O O O O Zr Zr Zr Zr Zr Zr Zr Zr Zr Zr Zr Zr Zr Zr Zr Zr Zr Zr Zr Zr Zr Zr Zr Zr Zr Zr Zr Zr Zr Zr Zr Zr Zr Zr Zr Zr Zr Zr Zr Zr Zr Zr Zr Zr Zr Zr Zr Zr Zr Zr Zr Zr Zr Zr Zr Zr Zr Zr Zr Zr Zr Zr Zr Zr Zr Zr Zr Zr O O O O O O O O O O O O O O O O O O O O O O O O O O O O O O O O O O O O O O O O O O O O O O O O O O O O O O O O O O O O O O O O O O O O O O O O O O O O O O O O O O O O O O O O O O O O O O O O O O O O O O O O O O O O O O O O O O O O O O O O O O O O O O O O O O O O O O O", "lowest_form_A": [[2.74, 4.02, 0.12], [0.2, 1.5, 1.65], [5.03, 6.0, 1.75], [5.03, 2.01, 32.34], [0.2, 5.5, 32.44], [2.74, 0.02, 33.97], [2.74, 12.02, 0.12], [0.2, 9.49, 1.65], [5.03, 14.0, 1.75], [5.03, 10.0, 32.34], [0.2, 13.49, 32.44], [2.74, 8.02, 33.97], [3.88, 2.02, 0.19], [1.08, 5.23, 0.31], [1.61, 2.96, 1.52], [3.98, 7.84, 1.58], [1.39, 7.75, 1.84], [3.68, 4.44, 1.92], [3.68, 0.44, 32.18], [1.39, 3.75, 32.26], [3.98, 3.84, 32.52], [1.61, 6.96, 32.58], [1.08, 1.23, 33.79], [3.88, 6.02, 33.91], [3.88, 10.02, 0.19], [1.08, 13.23, 0.31], [1.61, 10.96, 1.52], [3.98, 15.84, 1.58], [1.39, 15.74, 1.84], [3.68, 12.43, 1.92], [3.68, 8.44, 32.18], [1.39, 11.75, 32.26], [3.98, 11.84, 32.52], [1.61, 14.95, 32.58], [1.08, 9.23, 33.79], [3.88, 14.02, 33.91], [2.39, 3.54, 3.39], [2.83, 0.06, 3.48], [0.23, 5.62, 5.07], [5.0, 2.13, 5.18], [2.39, 7.69, 6.79], [2.84, 4.21, 6.88], [0.22, 1.78, 8.49], [5.0, 6.28, 8.57], [2.39, 3.85, 10.19], [2.83, 0.37, 10.29], [0.2, 5.92, 11.88], [5.01, 2.44, 12.0], [2.39, 7.99, 13.56], [2.79, 4.45, 13.72], [0.29, 2.1, 15.35], [4.94, 6.5, 15.35], [2.79, 4.46, 16.98], [2.39, 8.0, 17.14], [5.01, 2.47, 18.71], [0.2, 5.95, 18.83], [2.83, 0.42, 20.42], [2.39, 3.89, 20.52], [5.0, 6.34, 22.13], [0.22, 1.83, 22.22], [2.84, 4.29, 23.82], [2.39, 7.76, 23.92], [5.0, 2.23, 25.52], [0.23, 5.71, 25.61], [2.84, 0.18, 27.22], [2.39, 3.65, 27.31], [5.01, 6.11, 28.92], [0.22, 1.59, 29.02], [2.83, 4.05, 30.62], [2.39, 7.52, 30.7], [2.39, 11.53, 3.39], [2.83, 8.06, 3.48], [0.23, 13.62, 5.07], [5.0, 10.13, 5.18], [2.38, 15.69, 6.79], [2.84, 12.21, 6.88], [0.22, 9.76, 8.49], [5.0, 14.29, 8.57], [2.39, 11.83, 10.18], [2.85, 8.36, 10.28], [0.2, 13.89, 11.88], [5.03, 10.42, 12.02], [2.38, 15.96, 13.57], [2.82, 12.45, 13.65], [0.32, 10.15, 15.35], [5.03, 14.61, 15.35], [2.82, 12.47, 17.06], [2.38, 15.97, 17.14], [5.03, 10.45, 18.69], [0.2, 13.91, 18.82], [2.84, 8.4, 20.43], [2.39, 11.87, 20.53], [5.0, 14.35, 22.13], [0.22, 9.82, 22.22], [2.84, 12.29, 23.82], [2.39, 15.76, 23.92], [5.0, 10.23, 25.52], [0.22, 13.7, 25.61], [2.84, 8.17, 27.22], [2.39, 11.65, 27.31], [5.01, 14.11, 28.92], [0.22, 9.59, 29.02], [2.83, 12.05, 30.62], [2.39, 15.52, 30.7], [1.04, 5.06, 3.16], [3.94, 1.9, 3.19], [1.27, 1.72, 3.69], [4.22, 6.56, 3.7], [1.63, 7.09, 4.85], [3.9, 3.96, 4.88], [1.34, 3.79, 5.37], [3.56, 0.7, 5.4], [0.94, 1.12, 6.57], [3.95, 6.04, 6.58], [1.28, 5.87, 7.07], [4.29, 2.79, 7.11], [1.67, 3.2, 8.25], [3.88, 0.12, 8.27], [1.34, 7.94, 8.79], [3.56, 4.85, 8.8], [0.95, 5.29, 9.95], [3.95, 2.17, 9.99], [1.28, 2.03, 10.48], [4.24, 6.89, 10.5], [1.63, 7.4, 11.68], [3.88, 4.24, 11.68], [1.3, 4.12, 12.18], [3.61, 0.98, 12.24], [1.12, 1.63, 13.39], [1.23, 6.15, 13.86], [4.26, 3.08, 13.96], [1.7, 3.62, 15.36], [3.8, 0.27, 15.35], [1.22, 0.17, 15.36], [3.94, 6.26, 13.44], [4.27, 3.1, 16.75], [1.23, 6.16, 16.86], [1.12, 1.64, 17.32], [3.94, 6.28, 17.27], [3.61, 1.01, 18.47], [1.3, 4.14, 18.53], [3.88, 4.27, 19.02], [1.63, 7.42, 19.03], [4.25, 6.94, 20.2], [1.28, 2.07, 20.23], [3.95, 2.22, 20.71], [0.94, 5.31, 20.76], [3.54, 4.93, 21.9], [1.34, 0.0, 21.92], [3.88, 0.19, 22.42], [1.7, 3.22, 22.46], [4.32, 2.89, 23.59], [1.27, 5.93, 23.63], [3.95, 6.12, 24.12], [0.9, 1.16, 24.15], [3.52, 0.84, 25.28], [1.34, 3.87, 25.32], [3.89, 4.07, 25.82], [1.7, 7.11, 25.85], [4.31, 6.78, 26.98], [1.27, 1.82, 27.03], [3.95, 2.0, 27.51], [0.93, 5.06, 27.54], [3.55, 4.69, 28.69], [1.35, 7.76, 28.73], [3.9, 7.94, 29.22], [1.64, 3.05, 29.25], [4.23, 2.56, 30.39], [1.27, 5.71, 30.41], [3.94, 5.89, 30.9], [1.03, 1.04, 30.94], [1.04, 13.05, 3.16], [3.94, 9.9, 3.19], [1.27, 9.72, 3.69], [4.22, 14.56, 3.7], [1.63, 15.08, 4.85], [3.9, 11.96, 4.88], [1.34, 11.79, 5.37], [3.56, 8.7, 5.4], [0.94, 9.12, 6.56], [3.95, 14.04, 6.58], [1.28, 13.87, 7.08], [4.28, 10.79, 7.11], [1.67, 11.19, 8.25], [3.89, 8.11, 8.28], [1.34, 15.94, 8.79], [3.56, 12.85, 8.81], [0.96, 13.28, 9.95], [3.95, 10.17, 10.0], [1.28, 10.01, 10.48], [4.24, 14.92, 10.49], [1.59, 15.41, 11.68], [3.88, 12.22, 11.71], [1.32, 12.09, 12.15], [3.67, 8.9, 12.23], [1.1, 9.6, 13.36], [3.9, 14.37, 13.29], [1.27, 14.08, 13.86], [4.2, 10.94, 13.93], [1.7, 11.61, 15.35], [3.81, 8.21, 15.35], [1.26, 8.24, 15.36], [3.74, 13.09, 15.35], [4.2, 10.95, 16.78], [1.27, 14.09, 16.85], [1.09, 9.61, 17.35], [3.9, 14.39, 17.41], [3.66, 8.93, 18.48], [1.32, 12.11, 18.56], [3.87, 12.26, 18.99], [1.6, 15.43, 19.03], [4.26, 14.97, 20.21], [1.28, 10.05, 20.23], [3.95, 10.22, 20.7], [0.94, 13.31, 20.76], [3.54, 12.92, 21.89], [1.34, 7.99, 21.92], [3.89, 8.18, 22.41], [1.7, 11.22, 22.46], [4.32, 10.89, 23.59], [1.28, 13.93, 23.62], [3.95, 14.12, 24.12], [0.9, 9.15, 24.16], [3.52, 8.84, 25.28], [1.34, 11.87, 25.32], [3.89, 12.06, 25.82], [1.7, 15.1, 25.85], [4.31, 14.77, 26.98], [1.27, 9.82, 27.03], [3.95, 10.0, 27.51], [0.93, 13.06, 27.54], [3.55, 12.69, 28.69], [1.35, 15.76, 28.73], [3.9, 15.93, 29.22], [1.64, 11.05, 29.25], [4.23, 10.56, 30.39], [1.27, 13.7, 30.41], [3.94, 13.88, 30.9], [1.03, 9.04, 30.94]], "top_of_the_easiest_route_A": [[2.74, 4.02, 0.12], [0.2, 1.5, 1.65], [5.03, 6.0, 1.75], [5.03, 2.01, 32.34], [0.2, 5.5, 32.44], [2.74, 0.02, 33.97], [2.74, 12.02, 0.12], [0.2, 9.49, 1.65], [5.03, 14.0, 1.75], [5.03, 10.0, 32.34], [0.2, 13.49, 32.44], [2.74, 8.02, 33.97], [3.88, 2.02, 0.19], [1.08, 5.23, 0.31], [1.61, 2.96, 1.52], [3.98, 7.84, 1.58], [1.39, 7.75, 1.84], [3.68, 4.44, 1.92], [3.68, 0.44, 32.18], [1.39, 3.75, 32.26], [3.98, 3.84, 32.52], [1.61, 6.96, 32.58], [1.08, 1.23, 33.79], [3.88, 6.02, 33.91], [3.88, 10.02, 0.19], [1.08, 13.23, 0.31], [1.61, 10.96, 1.52], [3.98, 15.84, 1.58], [1.39, 15.74, 1.84], [3.68, 12.43, 1.92], [3.68, 8.44, 32.18], [1.39, 11.75, 32.26], [3.98, 11.84, 32.52], [1.61, 14.95, 32.58], [1.08, 9.23, 33.79], [3.88, 14.02, 33.91], [2.39, 3.53, 3.39], [2.83, 0.06, 3.48], [0.23, 5.61, 5.07], [5.01, 2.13, 5.18], [2.39, 7.68, 6.79], [2.85, 4.21, 6.86], [0.22, 1.75, 8.49], [5.01, 6.27, 8.59], [2.39, 3.82, 10.15], [2.84, 0.36, 10.27], [0.21, 5.9, 11.87], [5.03, 2.42, 11.99], [2.41, 7.91, 13.62], [2.75, 4.42, 13.59], [0.28, 2.03, 15.34], [5.17, 6.58, 15.48], [2.6, 4.2, 17.07], [2.51, 7.92, 17.12], [5.03, 2.48, 18.71], [0.14, 5.99, 18.78], [2.84, 0.46, 20.46], [2.38, 3.92, 20.55], [5.0, 6.36, 22.09], [0.21, 1.85, 22.21], [2.84, 4.31, 23.84], [2.39, 7.78, 23.91], [5.0, 2.25, 25.52], [0.22, 5.72, 25.61], [2.84, 0.19, 27.22], [2.38, 3.66, 27.31], [5.01, 6.12, 28.92], [0.22, 1.6, 29.02], [2.83, 4.05, 30.62], [2.39, 7.53, 30.7], [2.39, 11.53, 3.39], [2.83, 8.06, 3.48], [0.23, 13.61, 5.07], [5.01, 10.13, 5.18], [2.39, 15.68, 6.78], [2.84, 12.2, 6.88], [0.23, 9.75, 8.49], [5.0, 14.27, 8.57], [2.4, 11.81, 10.19], [2.84, 8.33, 10.29], [0.21, 13.87, 11.92], [5.01, 10.39, 12.01], [2.44, 15.95, 13.55], [2.85, 12.47, 13.67], [0.19, 9.99, 15.3], [4.97, 14.54, 15.42], [2.48, 11.95, 16.92], [2.35, 15.97, 17.24], [5.02, 10.48, 18.68], [0.16, 13.94, 18.75], [2.83, 8.43, 20.41], [2.39, 11.92, 20.51], [5.0, 14.37, 22.12], [0.22, 9.85, 22.22], [2.83, 12.31, 23.82], [2.38, 15.78, 23.92], [5.0, 10.24, 25.52], [0.22, 13.72, 25.61], [2.84, 8.18, 27.22], [2.39, 11.66, 27.31], [5.01, 14.11, 28.92], [0.22, 9.6, 29.02], [2.83, 12.05, 30.62], [2.39, 15.52, 30.7], [1.04, 5.05, 3.16], [3.94, 1.9, 3.19], [1.27, 1.72, 3.69], [4.23, 6.57, 3.71], [1.64, 7.08, 4.85], [3.9, 3.96, 4.88], [1.35, 3.78, 5.37], [3.56, 0.7, 5.4], [0.93, 1.1, 6.56], [3.95, 6.03, 6.58], [1.28, 5.86, 7.07], [4.31, 2.8, 7.11], [1.69, 3.16, 8.23], [3.89, 0.11, 8.28], [1.35, 7.92, 8.79], [3.55, 4.86, 8.8], [0.93, 5.24, 9.94], [3.96, 2.18, 9.97], [1.28, 2.0, 10.46], [4.28, 6.9, 10.53], [1.69, 7.3, 11.68], [3.88, 4.25, 11.66], [1.33, 4.07, 12.14], [3.59, 0.99, 12.19], [1.08, 1.54, 13.36], [1.26, 6.07, 13.88], [4.26, 3.08, 13.92], [1.76, 3.6, 15.24], [3.9, 0.35, 15.17], [1.34, 0.17, 15.37], [3.91, 6.18, 13.57], [4.27, 3.04, 16.72], [1.26, 5.97, 16.83], [1.28, 1.88, 17.27], [3.81, 6.0, 16.92], [3.57, 1.11, 18.53], [1.25, 4.15, 18.63], [3.84, 4.23, 19.0], [1.61, 7.48, 18.94], [4.18, 6.92, 20.15], [1.27, 2.08, 20.24], [3.96, 2.26, 20.76], [0.96, 5.39, 20.76], [3.56, 4.93, 21.91], [1.33, 0.02, 21.92], [3.88, 0.2, 22.43], [1.68, 3.26, 22.47], [4.31, 2.9, 23.6], [1.27, 5.96, 23.63], [3.95, 6.14, 24.11], [0.9, 1.18, 24.15], [3.52, 0.85, 25.29], [1.34, 3.89, 25.32], [3.88, 4.08, 25.82], [1.7, 7.13, 25.85], [4.31, 6.78, 26.98], [1.27, 1.83, 27.03], [3.95, 2.01, 27.52], [0.93, 5.08, 27.54], [3.55, 4.69, 28.69], [1.34, 7.77, 28.73], [3.9, 7.94, 29.22], [1.64, 3.06, 29.25], [4.23, 2.56, 30.39], [1.27, 5.71, 30.41], [3.94, 5.89, 30.91], [1.03, 1.04, 30.94], [1.04, 13.05, 3.16], [3.94, 9.89, 3.19], [1.27, 9.72, 3.69], [4.23, 14.56, 3.71], [1.64, 15.07, 4.85], [3.9, 11.95, 4.88], [1.35, 11.78, 5.37], [3.56, 8.7, 5.41], [0.94, 9.1, 6.56], [3.95, 14.03, 6.58], [1.28, 13.85, 7.08], [4.3, 10.79, 7.12], [1.69, 11.17, 8.26], [3.89, 8.09, 8.3], [1.34, 15.92, 8.78], [3.54, 12.86, 8.81], [0.93, 13.24, 9.97], [3.95, 10.15, 10.0], [1.29, 9.98, 10.48], [4.29, 14.93, 10.5], [1.64, 15.34, 11.64], [3.89, 12.22, 11.69], [1.34, 12.05, 12.17], [3.62, 8.91, 12.25], [0.99, 9.42, 13.34], [3.95, 14.32, 13.36], [1.3, 14.1, 13.83], [4.29, 11.02, 13.92], [1.62, 11.5, 15.11], [3.88, 8.31, 15.27], [1.29, 8.14, 15.44], [3.58, 13.08, 15.53], [4.19, 10.82, 16.74], [1.36, 13.9, 16.85], [1.33, 9.9, 17.24], [4.11, 14.8, 17.36], [3.68, 8.94, 18.49], [1.25, 12.12, 18.62], [3.84, 12.26, 18.89], [1.63, 15.42, 19.07], [4.25, 15.0, 20.2], [1.28, 10.06, 20.22], [3.94, 10.25, 20.69], [0.95, 13.37, 20.73], [3.56, 12.94, 21.88], [1.34, 8.02, 21.92], [3.88, 8.19, 22.38], [1.68, 11.27, 22.44], [4.29, 10.89, 23.58], [1.27, 13.95, 23.61], [3.95, 14.13, 24.11], [0.92, 9.18, 24.16], [3.53, 8.84, 25.28], [1.34, 11.89, 25.32], [3.88, 12.08, 25.81], [1.7, 15.12, 25.85], [4.3, 14.78, 26.98], [1.27, 9.83, 27.03], [3.95, 10.01, 27.51], [0.93, 13.08, 27.54], [3.55, 12.69, 28.69], [1.34, 15.76, 28.73], [3.9, 15.94, 29.22], [1.64, 11.06, 29.25], [4.23, 10.56, 30.39], [1.27, 13.71, 30.41], [3.94, 13.89, 30.9], [1.04, 9.04, 30.94]]}, "notes_on_the_results": {"doubts": ["For the O vacancy, at the boundary: the final single point at its highest point along [010] is magnetic, which lowers it by 0.11 eV in r²SCAN, and it wasn't relaxed in that state.", "For the O vacancy, at the boundary: the final single point at its highest point along [-101] is magnetic, which lowers it by 0.10 eV in r²SCAN, and it wasn't relaxed in that state.", "For the O vacancy, in the perfect crystal: the final single point at its highest point in any direction is magnetic, which lowers it by 0.13 eV in r²SCAN, 0.13 eV in HSE06 and 0.14 eV in DD-PBE0, and it wasn't relaxed in that state."]}, "run_times": ["search for forms and paths on the learned potential PET-MAD, 2 runs (239 atoms): 139 to 8,663 s each on 16 vCPUs (AMD EPYC).", "r²SCAN relaxations of forms, paths and saddles in the DFT code, 80 runs (239 atoms): 223 to 13,954 s each on 16 vCPUs (AMD EPYC, AMD EPYC 9755, Intel Xeon, Intel Xeon 6975P-C, Intel Xeon Platinum 8259CL, Intel Xeon Platinum 8488C).", "search for forms and paths on the learned potential PET-MAD, 28 runs (239 atoms): 4 to 9,340 s each on 8 vCPUs (AMD EPYC, Intel Xeon).", "r²SCAN single point, with a search for lower electronic states, in the DFT code, 14 runs (239 atoms): 37 to 66 s each on one H100.", "HSE06 stresses of the perfect crystal, for its lattice, in the DFT code (12 atoms): 40 s on 16 vCPUs (AMD EPYC).", "HSE06 single point, with a search for lower electronic states, in the DFT code, 3 runs (239 atoms): 60 to 114 s each on one H100.", "r²SCAN electronic permittivity of the perfect crystal (12 atoms): 41 s on 16 vCPUs (AMD EPYC).", "DD-PBE0 stresses of the perfect crystal, for its lattice, in the DFT code (12 atoms): 44 s on 16 vCPUs (AMD EPYC).", "DD-PBE0 single point, with a search for lower electronic states, in the DFT code, 3 runs (239 atoms): 74 to 144 s each on one H100.", "PBEsol stresses of the perfect crystal, for its lattice, in the DFT code (12 atoms): 12 s on 16 vCPUs (AMD EPYC).", "PBEsol single point, with a search for lower electronic states, in the DFT code, 3 runs (239 atoms): 14 to 46 s each on one H100.", "r²SCAN single point, with a search for lower electronic states, in the DFT code, 5 runs (239 to 240 atoms): 22 to 65 s each on one H200.", "HSE06 single point, with a search for lower electronic states, in the DFT code, 4 runs (239 to 240 atoms): 51 to 226 s each on one H200.", "DD-PBE0 single point, with a search for lower electronic states, in the DFT code, 4 runs (239 to 240 atoms): 63 to 266 s each on one H200.", "PBEsol single point, with a search for lower electronic states, in the DFT code, 4 runs (239 to 240 atoms): 16 to 65 s each on one H200.", "r²SCAN band edges of the perfect crystal (12 atoms): 7 s on 16 vCPUs (Intel Xeon).", "HSE06 band edges of the perfect crystal (12 atoms): 17 s on 16 vCPUs (AMD EPYC).", "DD-PBE0 band edges of the perfect crystal (12 atoms): 18 s on 16 vCPUs (AMD EPYC).", "PBEsol band edges of the perfect crystal (12 atoms): 7 s on 16 vCPUs (AMD EPYC)."]}